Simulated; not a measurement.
{"formula": "Li2O2", "space_group": "P6_3/mmc", "property": "core-level shift in X-ray photoemission", "of": {"line": "Li 1s", "reference": "lithium, in space group 229"}, "method": {"name": "r²SCAN without spin–orbit coupling, with a core electron taken out of one atom in a supercell of 144 atoms, and the valence electrons relaxed (ΔSCF). Our own script subtracts the reference crystal's result", "program": "VASP 6.6.1, with our DFT code and pydefect 0.10.1 for a charged supercell's images", "known_error": "In our tests on 16 lines of oxides with a gap, 11 shifts were 0.4 to 1.5 eV above the measured ones, by 1.1 on average, and the others, which were Ti's and those of the narrow-gap Bi₂O₂Se, were up to 0.8 below them."}, "notes": ["The hole leaves the supercell charged. The screening part includes a correction of +0.66 eV for its periodic images, with the electrons' permittivity of 2.5 to 3.6 that our DFT code gives in r²SCAN.", "Counted from the valence band's top, as the known error's measurements of such crystals are too, a shift tells as much of that top as of the atom's charge. Counted from the Fermi level, as most spectra are, the line would lie higher by up to that top's real distance from the conduction band. The top is r²SCAN's, whose error differs between kinds of state, so a small shift between two crystals with unlike tops may be the functional's.", "The sites of Li are numbered as the structure lists them, and a value without a site is the mean over its atoms.", "A positive shift is a higher binding energy than the reference's. The initial-state part is from the level's depth in the ground state, and the screening part is positive where the hole is screened less well than in the reference. Satellites, vibrations and surfaces are left out.", "The level's depth is from the crystal's own cell, and the screening part from two runs of the supercell with the same settings, with the hole and without. There the hole's atom is a species of its own, and the others may have softer PAW files.", "The reference was calculated at its measured structure.", "The remaining notes are on the crystal's structure and ground state.", "The gap in r²SCAN is typically 20 to 30% too narrow, by our tests."], "values": {"binding_energy_from_the_valence_band_top_eV": 54.05, "binding_energy_shift_eV": -0.65, "initial_state_part_eV": -3.26, "screening_part_eV": 2.61, "binding_energy_from_the_valence_band_top_by_site_eV": {"Li1": 54.27, "Li2": 53.82}, "binding_energy_shift_by_site_eV": {"Li1": -0.43, "Li2": -0.88}, "initial_state_part_by_site_eV": {"Li1": -3.01, "Li2": -3.52}, "screening_part_by_site_eV": {"Li1": 2.58, "Li2": 2.64}, "counted_from": "the valence band's top", "reference_counted_from": "the Fermi level"}, "structure": {"cell": {"a": 3.112, "c": 7.595}, "sites": [["Li", "2a", 0, 0, 0], ["Li", "2c", "1/3", "2/3", 0.25], ["O", "4f", "1/3", "2/3", 0.6494]], "relaxed_in": "r²SCAN", "starting_structure": "a calculated one from the Materials Project"}, "ground_state": {"method": "r²SCAN", "program": "our DFT code", "energy_above_hull_meV_per_atom": 0, "magnetic_order": "none"}, "run_times": {"this_property": ["Our DFT code, r²SCAN DFPT permittivity and Born charges with their ground state (8 atoms, 324 k-points, 324-point k-mesh for the density and further k-points of its own for the field's response): 11 s on 4 vCPUs (AMD EPYC).", "pydefect, image-charge correction: 2 s on 4 vCPUs (AMD EPYC).", "Its runs, timed or not, include those on its reference."]}}